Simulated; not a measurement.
{"formula": "K2Na3InCl6", "space_group": "C2/m", "property": "spin–orbit splittings at the band edges", "method": {"name": "r²SCAN with spin–orbit coupling", "program": "dft", "known_error": "In our tests on 11 semiconductors with no atom heavier than tellurium, r²SCAN's split-off energies were typically 5% under the measured ones (in Carrier and Wei, arXiv:cond-mat/0403409), while its gaps are usually too narrow, and its spin splittings have had only one test against measurement (Sakano et al., arXiv:1205.3005)."}, "notes": ["The bands, and so the gap, were made self-consistent with spin–orbit coupling, with no atom moved.", "The crystal has an inversion, which with time reversal keeps every level twofold, so no band's spins are split.", "Coordinates of k are in the reciprocal axes of the conventional cell.", "The remaining notes are on the crystal's structure and ground state.", "The gap of a halide in r²SCAN+rVV10 is typically 25 to 35% too narrow, by our tests."], "structure": {"cell": {"a": 18.406, "b": 4.124, "c": 8.493, "beta": 105.6}, "sites": [["K", "4i", 0.3351, 0, 0.1723], ["Na", "2a", 0, 0, 0], ["Na", "4i", 0.3333, 0, 0.671], ["In", "2c", 0, 0, 0.5], ["Cl", "4i", 0.1613, 0, 0.0953], ["Cl", "4i", 0.1743, 0, 0.5637], ["Cl", "4i", 0.4918, 0, 0.7724]], "relaxed_in": "r²SCAN+rVV10", "starting_structure": "a calculated one from the Alexandria database"}, "values": {"r²SCAN_gap_without_the_coupling_eV": 3.26, "r²SCAN_gap_with_the_coupling_eV": 3.24, "valence_top_at": "near k = (1, 0.17, −0.5)", "conduction_bottom_at": "zone-boundary point k = (0.5, 0.5, 0)", "valence_spin_splitting_meV": 0, "valence_spin_splitting_coefficient_α_eV_Å": 0, "conduction_spin_splitting_meV": 0, "conduction_spin_splitting_coefficient_α_eV_Å": 0}, "ground_state": {"method": "r²SCAN+rVV10", "program": "dft", "energy_above_hull_meV_per_atom": 44, "magnetic_order": "none"}, "notes_on_the_results": {"notes": ["Without the coupling, neither edge is a threefold level that lies clear of the other bands, so no split-off energy is given."]}, "run_times": {"this_property": ["r²SCAN single point, 2 runs (12 atoms): 9 s (36 k-points) and 24 s (135 k-points) on 4 vCPUs (Intel Xeon).", "r²SCAN single point with band energies (12 atoms, 36 k-points, bands at 87 k-points): 8 s on 16 vCPUs (Intel Xeon).", "r²SCAN single point with band energies, 2 runs (12 atoms, 36 k-points): 16 s (bands at 15 k-points) and 27 s (bands at 44 k-points) on 4 vCPUs (Intel Xeon).", "r²SCAN+SOC single point with band energies (12 atoms, 36 k-points, with a search for the band edges over many further k-points): 17 s on 16 vCPUs (Intel Xeon).", "Together these used 12 vCPU-minutes."]}}